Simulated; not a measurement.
{"material": "amorphous B₇₄N₂₆ at 2.911 g/cm³", "nominal_atomic_percent": {"B": 74.0, "N": 26.0}, "how_its_cells_were_made": "Learned potentials (NEPs) cooled 6 melts of about 100 atoms (starting temperature 3700 to 4400 K) at 8.2 to 37 K/ps, at the stated density. Of several coolings of each, the amorphous one of lowest energy was annealed by the learned potential PET-MAD. The amorphous ones were 6 from NEP89. VASP, in r²SCAN+rVV10 without spin, then relaxed each glass's atoms at 0 K. Springs hindered gas molecules from forming while it was hot. The density is an input. So fast a quench leaves far more dangling bonds than a real film has, and the composition may really crystallise or unmix.", "cell": "Number 6 of 6. One cell's values scatter about the glass's.", "atoms_in_the_cell": {"B": 74, "N": 26}, "structure": {"method": "A learned potential's quench, last relaxed in r²SCAN+rVV10 by our DFT code.", "cubic_cell_side_angstrom": 8.724, "positions_angstrom": {"B": [[6.92, 3.7, 6.92], [1.48, 6.72, 5.89], [3.41, 0.84, 6.59], [5.05, 1.73, 6.65], [1.28, 0.38, 4.78], [4.54, 2.91, 4.13], [0.96, 2.11, 6.53], [8.4, 4.56, 3.86], [2.36, 5.45, 3.58], [0.45, 0.49, 6.41], [2.39, 7.87, 4.35], [3.02, 1.63, 1.15], [7.85, 1.9, 3.26], [1.65, 8.01, 1.36], [2.04, 0.47, 0.23], [5.63, 3.07, 0.66], [5.39, 7.24, 0.77], [0.83, 3.78, 2.43], [4.62, 0.45, 5.39], [5.53, 5.63, 7.16], [3.26, 3.39, 1.8], [6.67, 5.79, 2.52], [0.41, 0.34, 0.72], [7.51, 0.46, 6.95], [1.18, 8.23, 3.2], [4.69, 6.16, 3.02], [3.06, 0.69, 4.85], [3.04, 3.26, 4.98], [1.13, 6.25, 8.21], [0.38, 6.18, 2.05], [3.32, 4.35, 7.65], [6.55, 1.85, 7.53], [7.45, 5.71, 8.71], [5.54, 4.72, 0.82], [6.61, 0.88, 1.06], [4.63, 8.27, 6.8], [1.37, 3.22, 5.31], [5.98, 0.09, 7.66], [4.13, 0.69, 2.26], [1.96, 8.72, 7.34], [4.79, 3.62, 2.67], [1.86, 2.44, 2.46], [1.59, 4.53, 8.04], [6.16, 5.52, 5.06], [7.98, 6.95, 4.23], [3.82, 5.99, 5.44], [1.28, 1.86, 0.84], [1.94, 1.93, 4.25], [6.14, 7.93, 5.9], [2.8, 7.81, 2.72], [8.13, 2.85, 5.56], [8.44, 0.1, 2.26], [0.77, 1.2, 3.3], [3.3, 8.43, 1.14], [4.86, 3.26, 5.76], [4.58, 1.03, 3.82], [3.94, 3.01, 0.11], [2.9, 4.47, 0.55], [5.65, 1.89, 4.93], [7.9, 3.21, 0.11], [8.17, 4.01, 1.5], [4.54, 2.27, 1.59], [3.16, 3.79, 3.42], [3.6, 7.04, 7.55], [2.96, 6.06, 1.14], [1.09, 3.67, 0.74], [7.92, 6.56, 6.59], [8.2, 2.15, 7.12], [2.13, 3.36, 6.79], [0.84, 2.8, 8.1], [8.51, 8.33, 8.03], [3.71, 2.68, 7.08], [6.15, 8.45, 3.18], [7.58, 0.5, 5.26]], "N": [[6.01, 8.53, 0.35], [0.94, 5.16, 3.08], [0.08, 6.71, 5.53], [3.23, 6.33, 2.62], [7.24, 5.6, 3.94], [2.05, 7.15, 7.23], [8.37, 6.74, 7.97], [8.67, 7.4, 2.94], [4.02, 5.64, 6.95], [8.08, 3.38, 2.82], [7.82, 5.52, 1.48], [6.9, 8.1, 4.51], [2.48, 6.35, 4.91], [5.9, 4.32, 6.1], [6.46, 6.48, 6.28], [7.55, 4.35, 7.96], [5.78, 7.13, 2.37], [3.86, 7.18, 0.41], [7.25, 1.89, 4.72], [5.35, 4.94, 2.26], [6.75, 2.16, 0.27], [7.03, 0.76, 2.45], [5.91, 5.89, 8.68], [4.85, 5.94, 4.51], [0.1, 3.98, 5.1], [1.45, 6.57, 0.97]]}}, "density": {"method": "It's an input.", "g_per_cm3": 2.91}, "pressure": {"method": "The static pressure at that density, in r²SCAN+rVV10 by our DFT code.", "known_error": "It was within 1.5 GPa of VASP's in 19 films. It depends on the quench, and isn't a prediction of a deposited film's stress.", "gpa": 8.6}, "thermal_conductivity": {"method": "Calculated by the harmonic theory of Allen and Feldman, in r²SCAN+rVV10 without spin, by our plane-wave PAW DFT code. That relaxed the cell's atoms again at its volume, to 0.003 eV/Å, and found its force constants by perturbation theory, at 500 eV and the k-point (¼, ¼, ¼). They were interpolated to 4×4×4 wavevectors. The long-ranged forces of the Born charges are left out in this cell, and the levels there are smeared by 0.05 eV. A mode's diffusivity sums its couplings to the others by the heat flux, and we gave that sum's delta function a Gaussian's standard deviation of 2.4 meV, which is four spacings of the lower half of the modes. The modes have Bose–Einstein statistics, and the structure is frozen at every temperature. Anharmonicity, the long free paths of sound waves, any electrons' heat and a film's interfaces are left out.", "known_error": "It failed its check, and can read far too low. For 17 films of silicon nitride, silicon and carbon at room temperature, it gave a median 0.7 of the measured value, and 0.4 to 1.0 for eight in ten. It told them apart no better than one constant does. Hydrogenated silicon came out at a third of the measured value, and a bulk diamond-like carbon at under a tenth. Three carbon films read 0.8 to 1.5 at room temperature, and 0.4 to 0.9 at 100 K.", "cautions": ["Some of these results are doubtful; see the notes after them."], "at_300_k_w_per_m_k": 2.04, "along_x_y_and_z_at_300_k_w_per_m_k": [1.95, 1.85, 2.31], "by_temperature_w_per_m_k": {"100 K": 0.477, "150 K": 0.918, "200 K": 1.35, "250 K": 1.73, "300 K": 2.04, "400 K": 2.48, "500 K": 2.75, "600 K": 2.93}, "notes_on_the_results": {"cautions": ["In this cell, halving or doubling the Gaussian changes the value at 300 K by 11%.", "In this cell, halving or doubling the Gaussian changes the value at 100 K by 35%.", "Its response to a field was very uneven, or off by over 10% by the program's estimate, so it was run again without the field."]}}, "run_times": ["r²SCAN+rVV10 relaxation, perturbation theory with a field and Allen–Feldman sums in our DFT code (100 atoms): 375 s on 16 vCPUs (AMD EPYC).", "r²SCAN+rVV10 relaxation, perturbation theory and Allen–Feldman sums in our DFT code (100 atoms): 271 s on 16 vCPUs (AMD EPYC)."]}